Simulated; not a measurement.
{"material": "Hf₃Rh₅ on Ga₂AsSb(110)", "family": "metallic compounds on III–V and II–VI semiconductors", "design": {"semiconductor": "Ga2AsSb", "face": "(110)", "contact": "Hf3Rh5"}, "name": "Hf₃Rh₅ on Ga₂AsSb(110)", "semiconductor": "Ga2AsSb", "semiconductor_face": "(110)", "contact": "Hf3Rh5", "contact_structure": "relaxed from COD 1523697", "contact_space_group": "Pbam", "spin": "none, so any magnetic order is left out", "terminating_element": null, "segregated_element": null, "method": "Periodic cells of alternating semiconductor and contact, each with two interfaces and its own orientation of the contact, which takes the strain. The learned potential PET-MAD chose each cell's endings and arrangement. Our DFT code then relaxed all but the semiconductor's middle in r²SCAN (with that build's own PAW datasets, at 480 eV). That build's own runs of the bulk crystals set its energies and levels against tables of the crystals' lattices, energies of formation and HSE06 band edges. Those tables and the comparison with measurements were made beforehand, with older builds of our DFT code. A barrier joins r²SCAN's Fermi level to the bulk's HSE06 band edges through the electrostatic potential in that middle, with spin–orbit coupling in the valence edge. It and the interface energy are means of the cell's two interfaces. The interface energy is against the bulk semiconductor and the strained contact, whose strain energy is the learned potential's, at the chemical potentials given, which are in the middle of any range that is left free, and against the pure element for any added atoms. That with no reservoir has each cell at the potentials that favour it least, of those that the two crystals allow with the difference between the two mixed elements held as given. A relaxation has settled once its forces are under 0.12 eV/Å and the next step promises under 0.03 eV, or once they are under 0.35 eV/Å and two steps have gained under 0.03 eV.", "check_against_measurements": {"summary": "This method failed its comparison with measurements on such contacts. Against 47 published barriers of cleanly laid contacts on III–V crystals, nearly all pure metals and two on an antimony-covered face, it was 0.30 eV off (root mean square), and 0.19 eV too low on average. The difference between two contacts on one crystal was 0.22 eV off, which is worse than the 0.17 eV of predicting none, though the difference between two semiconductors under one metal did beat that. These compounds, the ordered alloys and interface energies are unchecked. So these values are this method's, and aren't known to be a real contact's.", "properties": {}}, "notes": ["arsenic's chemical potential is against its layers as r²SCAN relaxed them, which lie much further apart than in grey arsenic", "every interface is clean and at 0 K; the search lets the outer 3 to 4 Å of each crystal mix, which for a reactive metal can take up most or all of the contact, as that may be only 11 Å thick", "the search is short and can miss the lowest arrangement, and the barriers have no image lowering or band bending", "the k-mesh is shifted to leave out the zone's centre, so states at a band's very edge aren't sampled; a negative barrier means that the Fermi level lies in the band, and its size is rough", "VASP supplied the band edges' small steps from the k-mesh to the true extrema, and the spin–orbit shift", "the two mixed elements' chemical potentials differ as the energies of formation of GaAs and GaSb do, or as nearly as the contact allows", "Ga₂AsSb is an ordered crystal, which stands for the alloy with equal parts", "a parent compound's calculated gap is 0.2 to 0.4 eV too narrow, so this crystal's is probably narrower than the real alloy's"], "caution": "Some of these results are doubtful; see the notes after them.", "electron_barrier_eV": 0.12, "hole_barrier_eV": 0.29, "hse06_band_gap_eV": 0.41, "interface_energy_J_per_m2": 0.51, "interface_energy_with_no_reservoir_J_per_m2": 0.94, "values_are": "means over the cells", "cells_without_a_result": 0, "barrier_standard_error_eV": 0.13, "barrier_standard_error_is": "from the difference between a cell's two interfaces", "chemical_potentials_against_the_elements_eV": {"Ga": -0.2, "As": -0.63, "Sb": -0.2, "Hf": -1.26, "Rh": -0.76}, "cells": [{"contact_face": "(010)", "contact_strains_percent": [5.9, -2.1], "area_angstrom2": 49.3, "formula": "As11Ga25Hf16Rh29Sb12", "electron_barrier_eV": 0.12, "hole_barrier_eV": 0.3, "interface_energy_J_per_m2": 0.32, "k_mesh": [4, 4, 1], "largest_force_eV_per_angstrom": 0.09, "relaxation_settled": true, "thickest_mixed_layer_angstrom": 0.3, "contact_atoms": 45, "contact_atoms_over_3.6_angstrom_from_the_semiconductors": 28, "structure_from_the_learned_potential": {"lattice_angstrom": [[4.176, 5.905, 0.0], [-4.176, 5.905, 0.0], [-0.007, -2.841, 39.713]], "species": ["Rh", "Rh", "Hf", "Hf", "Rh", "Rh", "Rh", "Rh", "Hf", "Hf", "Rh", "Rh", "Ga", "Ga", "Rh", "Sb", "Sb", "Ga", "Ga", "As", "Ga", "Ga", "As", "Ga", "Ga", "Sb", "Sb", "As", "Ga", "As", "Ga", "Ga", "Sb", "Ga", "Sb", "As", "Ga", "As", "Ga", "Ga", "Sb", "Ga", "Sb", "As", "Ga", "As", "Ga", "Ga", "Sb", "Ga", "Sb", "As", "As", "Ga", "Ga", "Ga", "Ga", "Sb", "Sb", "Ga", "As", "Rh", "Rh", "Hf", "Hf", "Rh", "Rh", "Rh", "Rh", "Hf", "Hf", "Rh", "Rh", "Hf", "Hf", "Rh", "Rh", "Rh", "Rh", "Hf", "Hf", "Rh", "Rh", "Rh", "Rh", "Hf", "Hf", "Rh", "Rh", "Hf", "Hf", "Rh", "Rh"], "cartesian_positions_angstrom": [[-2.056, 5.685, -17.113], [2.07, 5.686, -17.112], [-2.089, 8.839, -16.753], [2.104, 8.838, -16.752], [0.007, 7.312, -15.688], [0.008, 1.378, -15.587], [0.006, 10.33, -15.609], [0.004, 4.381, -15.588], [-2.011, 5.804, -14.477], [2.02, 5.802, -14.478], [-2.033, 8.744, -14.133], [2.046, 8.743, -14.132], [0.006, 3.618, -13.23], [0.006, 9.838, -13.2], [0.004, 7.281, -12.947], [-2.268, 7.575, -11.726], [2.277, 7.574, -11.726], [0.006, 11.606, -11.495], [0.006, 5.411, -11.483], [0.006, 10.358, -9.368], [2.088, 8.974, -9.45], [-2.075, 8.976, -9.45], [0.005, 4.441, -9.268], [0.002, 11.714, -7.289], [0.001, 5.852, -7.244], [2.098, 7.397, -7.343], [-2.095, 7.398, -7.344], [0.0, 10.334, -5.22], [2.088, 3.055, -5.22], [0.0, 4.429, -5.22], [-2.088, 3.055, -5.22], [0.0, 11.708, -3.132], [-2.088, 7.381, -3.132], [0.0, 5.803, -3.132], [2.088, 7.381, -3.132], [0.0, 10.334, -1.044], [2.088, 3.055, -1.044], [0.0, 4.429, -1.044], [-2.088, 3.055, -1.044], [0.0, 11.708, 1.044], [-2.088, 7.381, 1.044], [0.0, 5.803, 1.044], [2.088, 7.381, 1.044], [0.0, 10.334, 3.132], [2.088, 3.055, 3.132], [0.0, 4.429, 3.132], [-2.088, 3.055, 3.132], [0.0, 11.708, 5.22], [-2.088, 7.381, 5.22], [0.0, 5.803, 5.22], [2.088, 7.381, 5.22], [0.0, 10.318, 7.258], [0.0, 4.44, 7.273], [2.1, 8.956, 7.326], [-2.098, 8.956, 7.326], [-0.001, 11.746, 9.262], [-0.001, 5.753, 9.366], [2.076, 7.46, 9.568], [-2.08, 7.459, 9.569], [-0.004, 3.869, 11.023], [-0.005, 9.952, 11.015], [2.007, 8.873, 11.817], [-2.02, 8.871, 11.818], [2.042, 5.966, 12.258], [-2.034, 5.967, 12.258], [0.002, 10.468, 13.34], [0.0, 4.534, 13.362], [-0.002, 1.529, 13.342], [0.0, 7.408, 13.408], [2.101, 8.948, 14.478], [-2.099, 8.948, 14.478], [2.088, 5.792, 14.867], [-2.083, 5.793, 14.868], [0.001, 1.003, 16.007], [0.002, 6.916, 16.045], [0.001, 3.967, 16.078], [0.001, 9.86, 16.054], [-2.094, 8.021, 17.168], [2.096, 8.022, 17.169], [2.102, 4.834, 17.616], [-2.098, 4.835, 17.616], [0.0, 6.3, 18.634], [-0.0, 0.409, 18.622], [0.0, 3.345, 18.814], [0.001, 9.267, 18.841], [-2.079, 7.788, 19.836], [2.082, 7.788, 19.836], [2.112, 5.065, 20.28], [-2.109, 5.065, 20.279], [0.001, 3.968, 21.384], [0.002, 9.847, 21.477], [0.002, 1.028, 21.373], [0.002, 6.92, 21.387]]}, "structure_relaxed_in_r2scan": {"lattice_angstrom": [[4.176, 5.905, 0.0], [-4.176, 5.905, 0.0], [0.001, -2.867, 39.746]], "species": ["Rh", "Rh", "Hf", "Hf", "Rh", "Rh", "Rh", "Rh", "Hf", "Hf", "Rh", "Rh", "Ga", "Ga", "Rh", "Sb", "Sb", "Ga", "Ga", "As", "Ga", "Ga", "As", "Ga", "Ga", "Sb", "Sb", "As", "Ga", "As", "Ga", "Ga", "Sb", "Ga", "Sb", "As", "Ga", "As", "Ga", "Ga", "Sb", "Ga", "Sb", "As", "Ga", "As", "Ga", "Ga", "Sb", "Ga", "Sb", "As", "As", "Ga", "Ga", "Ga", "Ga", "Sb", "Sb", "Ga", "As", "Rh", "Rh", "Hf", "Hf", "Rh", "Rh", "Rh", "Rh", "Hf", "Hf", "Rh", "Rh", "Hf", "Hf", "Rh", "Rh", "Rh", "Rh", "Hf", "Hf", "Rh", "Rh", "Rh", "Rh", "Hf", "Hf", "Rh", "Rh", "Hf", "Hf", "Rh", "Rh"], "cartesian_positions_angstrom": [[-2.047, 5.685, -17.126], [2.056, 5.685, -17.126], [-2.083, 8.837, -16.801], [2.092, 8.836, -16.8], [0.004, 7.283, -15.673], [0.004, 1.4, -15.627], [0.004, 10.298, -15.621], [0.004, 4.343, -15.611], [-2.04, 5.802, -14.508], [2.047, 5.803, -14.508], [-2.041, 8.71, -14.168], [2.049, 8.71, -14.167], [0.004, 3.625, -13.25], [0.004, 9.825, -13.207], [0.004, 7.285, -12.906], [-2.286, 7.616, -11.737], [2.292, 7.616, -11.736], [0.003, 11.6, -11.483], [0.003, 5.394, -11.476], [0.003, 10.364, -9.338], [2.085, 8.98, -9.443], [-2.079, 8.98, -9.443], [0.003, 4.438, -9.243], [0.001, 11.712, -7.272], [0.001, 5.855, -7.228], [2.098, 7.4, -7.336], [-2.096, 7.4, -7.336], [0.0, 10.334, -5.22], [2.088, 3.055, -5.22], [0.0, 4.429, -5.22], [-2.088, 3.055, -5.22], [0.0, 11.708, -3.132], [-2.088, 7.381, -3.132], [0.0, 5.803, -3.132], [2.088, 7.381, -3.132], [0.0, 10.334, -1.044], [2.088, 3.055, -1.044], [0.0, 4.429, -1.044], [-2.088, 3.055, -1.044], [0.0, 11.708, 1.044], [-2.088, 7.381, 1.044], [0.0, 5.803, 1.044], [2.088, 7.381, 1.044], [0.0, 10.334, 3.132], [2.088, 3.055, 3.132], [0.0, 4.429, 3.132], [-2.088, 3.055, 3.132], [0.0, 11.708, 5.22], [-2.088, 7.381, 5.22], [0.0, 5.803, 5.22], [2.088, 7.381, 5.22], [0.002, 10.33, 7.255], [0.002, 4.459, 7.26], [2.105, 8.964, 7.328], [-2.101, 8.964, 7.328], [0.003, 11.762, 9.264], [0.002, 5.763, 9.378], [2.088, 7.474, 9.556], [-2.082, 7.474, 9.555], [0.003, 3.848, 11.019], [0.003, 9.953, 11.003], [2.008, 8.882, 11.841], [-2.002, 8.882, 11.841], [2.036, 5.961, 12.278], [-2.028, 5.961, 12.278], [0.005, 10.414, 13.331], [0.004, 4.497, 13.366], [0.004, 1.534, 13.353], [0.004, 7.392, 13.41], [2.11, 8.933, 14.509], [-2.102, 8.933, 14.509], [2.096, 5.787, 14.873], [-2.087, 5.787, 14.873], [0.004, 0.994, 16.008], [0.004, 6.916, 16.049], [0.004, 3.974, 16.099], [0.004, 9.855, 16.067], [-2.093, 8.024, 17.193], [2.102, 8.024, 17.193], [2.102, 4.841, 17.608], [-2.093, 4.841, 17.608], [0.004, 6.299, 18.637], [0.005, 0.417, 18.627], [0.005, 3.356, 18.824], [0.005, 9.279, 18.84], [-2.08, 7.792, 19.856], [2.089, 7.793, 19.856], [2.123, 5.064, 20.278], [-2.113, 5.063, 20.278], [0.005, 3.96, 21.396], [0.005, 9.814, 21.502], [0.005, 1.012, 21.372], [0.005, 6.922, 21.377]]}}, {"contact_face": "(010)", "contact_strains_percent": [5.9, -2.1], "area_angstrom2": 74.0, "formula": "As17Ga36Hf27Rh51Sb18", "electron_barrier_eV": 0.13, "hole_barrier_eV": 0.28, "interface_energy_J_per_m2": 0.69, "rough_electron_barriers_at_the_semiconductors_upper_and_lower_faces_from_the_field_in_its_middle_eV": [-0.12, 0.39], "k_mesh": [4, 4, 1], "largest_force_eV_per_angstrom": 0.091, "relaxation_settled": true, "thickest_mixed_layer_angstrom": 1.4, "contact_atoms": 78, "contact_atoms_over_3.6_angstrom_from_the_semiconductors": 49, "structure_from_the_learned_potential": {"lattice_angstrom": [[4.176, 5.905, 0.0], [-8.351, 5.905, 0.0], [0.589, 2.352, 41.09]], "species": ["Hf", "Hf", "Hf", "Rh", "Rh", "Rh", "Hf", "Hf", "Rh", "Hf", "Rh", "Rh", "Rh", "Rh", "Ga", "Rh", "Sb", "Sb", "Ga", "Ga", "Sb", "Rh", "Rh", "As", "Ga", "As", "Ga", "As", "Ga", "Ga", "Ga", "Ga", "Sb", "Sb", "Sb", "As", "Ga", "As", "Ga", "As", "Ga", "Ga", "Sb", "Ga", "Sb", "Ga", "Sb", "As", "Ga", "As", "Ga", "As", "Ga", "Ga", "Sb", "Ga", "Sb", "Ga", "Sb", "As", "Ga", "As", "Ga", "As", "Ga", "Ga", "Sb", "Ga", "Sb", "Ga", "Sb", "As", "As", "Ga", "As", "Ga", "Ga", "Ga", "Ga", "Sb", "Sb", "Ga", "Sb", "Rh", "Ga", "As", "Ga", "As", "Ga", "Rh", "Rh", "Rh", "Hf", "Hf", "Hf", "Rh", "Rh", "Rh", "Rh", "Rh", "Rh", "Hf", "Hf", "Hf", "Rh", "Rh", "Rh", "Rh", "Rh", "Rh", "Hf", "Hf", "Hf", "Rh", "Rh", "Rh", "Hf", "Hf", "Hf", "Rh", "Rh", "Rh", "Rh", "Rh", "Rh", "Hf", "Hf", "Hf", "Rh", "Rh", "Rh", "Hf", "Hf", "Hf", "Rh", "Rh", "Rh", "Rh", "Rh", "Rh", "Hf", "Hf", "Hf", "Rh", "Rh", "Rh", "Rh", "Rh", "Rh"], "cartesian_positions_angstrom": [[-0.284, 8.232, -15.331], [1.086, 4.219, -15.325], [-5.967, 6.225, -15.328], [-4.666, 11.025, -14.994], [-1.906, 3.34, -14.955], [-3.364, 7.042, -14.956], [-0.324, 1.576, -13.882], [-2.955, 9.356, -13.835], [-4.392, 4.578, -13.742], [-1.526, 5.666, -13.708], [1.199, 6.575, -13.693], [-5.612, 8.399, -13.588], [0.366, 3.98, -12.802], [-6.962, 5.842, -12.765], [2.874, 4.791, -12.587], [-1.045, 7.954, -12.342], [-2.636, 3.024, -12.347], [-3.848, 6.923, -12.145], [-5.336, 4.574, -11.356], [0.384, 6.136, -11.225], [-7.054, 7.944, -11.273], [2.949, 6.885, -11.232], [-3.389, 9.352, -11.212], [-4.544, 10.904, -9.687], [-1.891, 2.857, -9.536], [-0.099, 4.596, -9.295], [-1.617, 8.323, -9.793], [-4.055, 4.178, -9.27], [2.037, 3.408, -9.143], [-4.168, 5.718, -7.344], [-4.17, 11.746, -7.327], [-0.05, 5.874, -7.207], [-6.221, 7.399, -7.333], [-2.148, 7.384, -7.378], [2.08, 7.397, -7.29], [-4.176, 4.429, -5.22], [-2.088, 8.96, -5.22], [-4.176, 10.334, -5.22], [2.088, 3.055, -5.22], [0.0, 4.429, -5.22], [-2.088, 3.055, -5.22], [-4.176, 5.803, -3.132], [-2.088, 7.381, -3.132], [-4.176, 11.708, -3.132], [-6.264, 7.381, -3.132], [0.0, 5.803, -3.132], [2.088, 7.381, -3.132], [-4.176, 4.429, -1.044], [-2.088, 8.96, -1.044], [-4.176, 10.334, -1.044], [2.088, 3.055, -1.044], [0.0, 4.429, -1.044], [-2.088, 3.055, -1.044], [-4.176, 5.803, 1.044], [-2.088, 7.381, 1.044], [-4.176, 11.708, 1.044], [-6.264, 7.381, 1.044], [0.0, 5.803, 1.044], [2.088, 7.381, 1.044], [-4.176, 4.429, 3.132], [-2.088, 8.96, 3.132], [-4.176, 10.334, 3.132], [2.088, 3.055, 3.132], [-0.0, 4.429, 3.132], [-2.088, 3.055, 3.132], [-4.176, 5.803, 5.22], [-2.088, 7.381, 5.22], [-4.176, 11.708, 5.22], [-6.264, 7.381, 5.22], [-0.0, 5.803, 5.22], [2.088, 7.381, 5.22], [-0.002, 4.426, 7.235], [-4.096, 10.342, 7.287], [-6.226, 9.024, 7.294], [-4.187, 4.429, 7.372], [-2.1, 3.12, 7.248], [-2.043, 8.909, 7.331], [-3.954, 11.81, 9.267], [-0.009, 5.66, 9.386], [2.104, 7.333, 9.22], [-2.105, 7.351, 9.539], [-4.853, 4.701, 9.814], [-6.473, 8.141, 9.799], [-6.437, 5.91, 11.158], [0.864, 4.277, 11.323], [-1.945, 3.091, 11.412], [-0.307, 8.064, 11.427], [-4.787, 10.946, 11.483], [-4.019, 6.839, 11.512], [-3.987, 4.456, 12.209], [1.597, 6.599, 12.372], [-5.453, 8.677, 12.283], [-2.608, 9.5, 12.762], [-1.316, 5.599, 12.784], [0.217, 1.643, 12.817], [-3.286, 7.068, 13.838], [0.807, 4.132, 13.87], [-1.907, 3.15, 13.881], [-4.662, 10.996, 13.908], [-0.55, 8.018, 13.913], [-6.063, 6.065, 13.902], [1.619, 6.583, 14.997], [-5.362, 8.549, 14.994], [-3.967, 4.611, 14.986], [-1.361, 5.543, 15.376], [0.058, 1.613, 15.4], [-2.73, 9.458, 15.378], [-3.792, 6.891, 16.566], [3.177, 4.92, 16.598], [-2.393, 2.964, 16.592], [-6.574, 5.892, 16.576], [0.382, 3.954, 16.59], [-1.0, 7.87, 16.604], [-4.814, 4.313, 17.7], [-6.222, 8.244, 17.69], [0.761, 6.285, 17.717], [-2.273, 5.223, 18.146], [-3.659, 9.138, 18.143], [-0.865, 1.283, 18.149], [-1.557, 7.682, 19.187], [-7.134, 5.704, 19.169], [-0.178, 3.749, 19.171], [-4.348, 6.696, 19.338], [2.613, 4.721, 19.355], [-2.949, 2.763, 19.352], [-5.037, 4.232, 20.379], [-6.439, 8.17, 20.369], [0.523, 6.21, 20.387], [-2.04, 5.298, 20.81], [-3.421, 9.24, 20.805], [-0.646, 1.354, 20.807], [-3.792, 6.9, 21.942], [3.164, 4.915, 21.956], [-2.394, 2.955, 21.957], [-6.564, 5.906, 21.922], [0.385, 3.941, 21.924], [-1.0, 7.887, 21.956], [-4.139, 4.554, 23.086], [-5.564, 8.479, 23.077], [1.408, 6.518, 23.086], [-1.156, 5.621, 23.491], [-2.53, 9.556, 23.495], [0.244, 1.66, 23.473], [-3.259, 7.092, 24.533], [-4.658, 11.004, 24.574], [-1.853, 3.152, 24.57], [-6.002, 6.08, 24.691], [0.921, 4.148, 24.675], [-0.434, 8.116, 24.778]]}, "structure_relaxed_in_r2scan": {"lattice_angstrom": [[4.176, 5.905, 0.0], [-8.351, 5.905, 0.0], [0.558, 2.324, 41.087]], "species": ["Hf", "Hf", "Hf", "Rh", "Rh", "Rh", "Hf", "Hf", "Rh", "Hf", "Rh", "Rh", "Rh", "Rh", "Ga", "Rh", "Sb", "Sb", "Ga", "Ga", "Sb", "Rh", "Rh", "As", "Ga", "As", "Ga", "As", "Ga", "Ga", "Ga", "Ga", "Sb", "Sb", "Sb", "As", "Ga", "As", "Ga", "As", "Ga", "Ga", "Sb", "Ga", "Sb", "Ga", "Sb", "As", "Ga", "As", "Ga", "As", "Ga", "Ga", "Sb", "Ga", "Sb", "Ga", "Sb", "As", "Ga", "As", "Ga", "As", "Ga", "Ga", "Sb", "Ga", "Sb", "Ga", "Sb", "As", "As", "Ga", "As", "Ga", "Ga", "Ga", "Ga", "Sb", "Sb", "Ga", "Sb", "Rh", "Ga", "As", "Ga", "As", "Ga", "Rh", "Rh", "Rh", "Hf", "Hf", "Hf", "Rh", "Rh", "Rh", "Rh", "Rh", "Rh", "Hf", "Hf", "Hf", "Rh", "Rh", "Rh", "Rh", "Rh", "Rh", "Hf", "Hf", "Hf", "Rh", "Rh", "Rh", "Hf", "Hf", "Hf", "Rh", "Rh", "Rh", "Rh", "Rh", "Rh", "Hf", "Hf", "Hf", "Rh", "Rh", "Rh", "Hf", "Hf", "Hf", "Rh", "Rh", "Rh", "Rh", "Rh", "Rh", "Hf", "Hf", "Hf", "Rh", "Rh", "Rh", "Rh", "Rh", "Rh"], "cartesian_positions_angstrom": [[-0.293, 8.26, -15.321], [1.044, 4.246, -15.32], [-5.972, 6.185, -15.32], [-4.688, 11.013, -14.998], [-1.912, 3.373, -14.982], [-3.357, 7.061, -14.955], [-0.327, 1.578, -13.897], [-2.955, 9.361, -13.826], [-4.383, 4.615, -13.672], [-1.53, 5.696, -13.677], [1.184, 6.55, -13.704], [-5.707, 8.37, -13.587], [0.31, 3.982, -12.759], [-7.006, 5.82, -12.754], [2.85, 4.78, -12.609], [-0.992, 7.985, -12.354], [-2.618, 3.03, -12.398], [-3.857, 6.973, -12.131], [-5.347, 4.622, -11.299], [0.4, 6.117, -11.203], [-7.039, 7.919, -11.269], [2.92, 6.91, -11.288], [-3.371, 9.362, -11.17], [-4.578, 10.93, -9.69], [-1.89, 2.82, -9.529], [-0.101, 4.563, -9.261], [-1.568, 8.265, -9.819], [-4.046, 4.151, -9.255], [2.055, 3.402, -9.143], [-4.169, 5.713, -7.34], [-4.168, 11.74, -7.326], [-0.05, 5.871, -7.202], [-6.216, 7.392, -7.334], [-2.155, 7.385, -7.388], [2.083, 7.389, -7.27], [-4.176, 4.429, -5.22], [-2.088, 8.96, -5.22], [-4.176, 10.334, -5.22], [2.088, 3.055, -5.22], [0.0, 4.429, -5.22], [-2.088, 3.055, -5.22], [-4.176, 5.803, -3.132], [-2.088, 7.381, -3.132], [-4.176, 11.708, -3.132], [-6.264, 7.381, -3.132], [0.0, 5.803, -3.132], [2.088, 7.381, -3.132], [-4.176, 4.429, -1.044], [-2.088, 8.96, -1.044], [-4.176, 10.334, -1.044], [2.088, 3.055, -1.044], [0.0, 4.429, -1.044], [-2.088, 3.055, -1.044], [-4.176, 5.803, 1.044], [-2.088, 7.381, 1.044], [-4.176, 11.708, 1.044], [-6.264, 7.381, 1.044], [0.0, 5.803, 1.044], [2.088, 7.381, 1.044], [-4.176, 4.429, 3.132], [-2.088, 8.96, 3.132], [-4.176, 10.334, 3.132], [2.088, 3.055, 3.132], [0.0, 4.429, 3.132], [-2.088, 3.055, 3.132], [-4.176, 5.803, 5.22], [-2.088, 7.381, 5.22], [-4.176, 11.708, 5.22], [-6.264, 7.381, 5.22], [0.0, 5.803, 5.22], [2.088, 7.381, 5.22], [0.004, 4.394, 7.197], [-4.083, 10.347, 7.281], [-6.203, 9.01, 7.304], [-4.183, 4.437, 7.376], [-2.103, 3.099, 7.269], [-2.036, 8.906, 7.335], [-3.945, 11.83, 9.261], [-0.026, 5.6, 9.347], [2.088, 7.298, 9.232], [-2.097, 7.323, 9.539], [-4.827, 4.739, 9.805], [-6.496, 8.145, 9.808], [-6.428, 5.902, 11.148], [0.837, 4.279, 11.312], [-1.878, 3.136, 11.392], [-0.255, 8.08, 11.416], [-4.789, 10.925, 11.475], [-3.997, 6.878, 11.456], [-4.032, 4.482, 12.225], [1.637, 6.6, 12.351], [-5.45, 8.66, 12.318], [-2.609, 9.509, 12.764], [-1.316, 5.61, 12.787], [0.232, 1.653, 12.808], [-3.317, 7.053, 13.819], [0.803, 4.158, 13.87], [-1.965, 3.14, 13.849], [-4.683, 10.994, 13.883], [-0.55, 8.001, 13.899], [-6.063, 6.068, 13.894], [1.607, 6.588, 15.015], [-5.369, 8.549, 15.017], [-3.971, 4.615, 15.008], [-1.355, 5.543, 15.378], [0.034, 1.609, 15.388], [-2.731, 9.457, 15.365], [-3.785, 6.897, 16.569], [3.173, 4.923, 16.584], [-2.396, 2.965, 16.582], [-6.572, 5.905, 16.573], [0.39, 3.952, 16.602], [-0.997, 7.88, 16.621], [-4.811, 4.334, 17.711], [-6.208, 8.258, 17.706], [0.761, 6.293, 17.722], [-2.257, 5.223, 18.133], [-3.648, 9.16, 18.133], [-0.858, 1.29, 18.134], [-1.564, 7.687, 19.177], [-7.13, 5.713, 19.152], [-0.174, 3.749, 19.165], [-4.349, 6.702, 19.34], [2.616, 4.73, 19.354], [-2.947, 2.764, 19.349], [-5.017, 4.241, 20.389], [-6.42, 8.178, 20.385], [0.544, 6.219, 20.396], [-2.027, 5.31, 20.795], [-3.413, 9.253, 20.796], [-0.634, 1.365, 20.797], [-3.789, 6.9, 21.94], [3.167, 4.919, 21.959], [-2.394, 2.958, 21.955], [-6.56, 5.908, 21.915], [0.384, 3.939, 21.918], [-0.993, 7.889, 21.952], [-4.148, 4.547, 23.104], [-5.572, 8.469, 23.082], [1.399, 6.511, 23.089], [-1.176, 5.616, 23.472], [-2.553, 9.544, 23.482], [0.223, 1.65, 23.471], [-3.289, 7.078, 24.549], [-4.685, 10.981, 24.572], [-1.861, 3.148, 24.568], [-6.042, 6.061, 24.685], [0.911, 4.133, 24.681], [-0.468, 8.11, 24.786]]}}], "notes_on_the_results": {"notes": ["at electron barriers under 0.19 eV the Fermi level is inside r²SCAN's own conduction band, whose electrons may hold the barrier up", "the search could add or remove atoms at the chemical potentials given, as if from a reservoir, and the interface energy includes what that gained; had the two crystals been their only source, with pure elements left over or the alloy's proportions shifted, the same cells would give 0.94 J/m², or less if those elements reacted in turn"]}, "run_times": ["structure search with the learned potential PET-MAD, 2 runs (93 to 149 atoms): 648 to 1,014 s each on 16 vCPUs (AMD EPYC).", "r²SCAN relaxation of a contact's cell in our DFT code, 2 runs (93 to 149 atoms): 64 to 303 s each on 16 vCPUs (AMD EPYC, Intel Xeon).", "r²SCAN single point of a contact's cell in our DFT code (93 atoms): 195 s on 16 vCPUs (Intel Xeon).", "r²SCAN single point of the bulk semiconductor in our DFT code (4 atoms): 6 s on 16 vCPUs (Intel Xeon).", "r²SCAN single points of the bulk references in our DFT code, 6 runs (1 to 16 atoms): 5 to 56 s each on 8 vCPUs (AMD EPYC, Intel Xeon).", "r²SCAN single points of the bulk references in our DFT code (2 atoms): 6 s on 16 vCPUs (AMD EPYC).", "r²SCAN single point of a contact's cell in our DFT code (149 atoms): 234 s on 32 vCPUs (Intel Xeon)."]}